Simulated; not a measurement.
{"formula": "Ca2MnSbO6", "space_group": "P-1", "property": "effective masses", "method": {"name": "r²SCAN+U without spin–orbit coupling or phonons, as the bare bands' conductivity masses, averaged over each edge's carriers at 300 K", "program": "The DFT code and BoltzTraP2 26.3.1", "known_error": "We have no test on magnets, whose masses depend strongly on the functional and the U."}, "notes": ["A carrier's mass is the harmonic mean over directions.", "The distance to the next band is the least at one k-point, among the states within 0.1 eV of the edge.", "A density-of-states mass is that of one band with both spins which would hold as many carriers.", "The moments are held in their order, which a real crystal may have lost at 300 K. Another order, even of nearly the same energy, can halve or double a heavy mass.", "These masses can depend strongly on the U, and with the same U two codes differed by a quarter in one of our tests. Real carriers in such a crystal may hop as small polarons, which are left out.", "Coordinates of k are in the reciprocal axes of the conventional cell.", "The remaining notes are on the crystal's structure and ground state.", "In our tests on oxides, the gap in r²SCAN with a U missed measured ones by 0.5 eV on average, and was about as often too wide as too narrow.", "r²SCAN+U can choose the wrong magnetic order, or give one to a crystal that really has none.", "With a U, an order of the d orbitals can distort a crystal far more than it really does."], "caution": "Some of these results are doubtful; see the notes after them.", "values": {"electron_mass_mₑ": 1.9, "electron_masses_by_direction_mₑ": {"at 5° from b": 1.7, "at 19° from [10−1]": 1.9, "at 8° from [101]": 2.3}, "electron_density_of_states_mass_mₑ": 1.8, "effective_density_of_conduction_states_at_300_K_per_cm3": 6.2e+19, "conduction_bottom_at": "near k = (0.24, 0.22, 0.02)", "distance_to_the_next_conduction_band_of_its_spin_eV": 0.66, "distance_to_the_conduction_bottom_of_the_other_spin_eV": 1.33, "hole_mass_mₑ": 1.3, "hole_masses_by_direction_mₑ": {"at 8° from [110]": 0.64, "at 9° from [1−1−1]": 2.4, "at 4° from [1−11]": 2.5}, "hole_density_of_states_mass_mₑ": 0.95, "effective_density_of_valence_states_at_300_K_per_cm3": 2.3e+19, "valence_top_at": "Γ", "distance_to_the_next_valence_band_of_its_spin_eV": 0.24, "distance_to_the_valence_top_of_the_other_spin_eV": 1.23}, "structure": {"cell": {"a": 5.502, "b": 5.645, "c": 7.571, "alpha": 89.55, "beta": 89.61, "gamma": 85.87}, "sites": [["Ca", "2i", 0.0019, 0.5518, 0.2499], ["Ca", "2i", 0.484, 0.0515, 0.2489], ["Mn", "1a", 0, 0, 0], ["Mn", "1h", 0.5, 0.5, 0.5], ["Sb", "1b", 0, 0, 0.5], ["Sb", "1e", 0.5, 0.5, 0], ["O", "2i", 0.0932, 0.0289, 0.7539], ["O", "2i", 0.1835, 0.2775, 0.451], ["O", "2i", 0.2188, 0.3148, 0.0437], ["O", "2i", 0.2967, 0.8024, 0.0467], ["O", "2i", 0.3032, 0.7926, 0.4496], ["O", "2i", 0.4086, 0.5342, 0.7453]], "relaxed_in": "r²SCAN+U (U = 1.7 eV on Mn)", "starting_structure": "a calculated one from the Alexandria database"}, "ground_state": {"method": "r²SCAN+U", "program": "dft", "energy_above_hull_meV_per_atom": 1, "magnetic_order": "ferromagnetic", "kind_of_order_is_decided_in_this_method": false}, "notes_on_the_results": {"notes": ["The gap of these bands, 1.12 eV, is well under HSE06's, 2.38, but HSE06 can overstate the gaps of such compounds, so either may be the nearer.", "The remaining notes are on the crystal's structure and ground state.", "The crystal's relaxation began in space group P2_1/c with 20 atoms in the primitive cell, and didn't keep that symmetry.", "The magnetic order is undecided, since an order that lay near or below parallel spins in rougher runs has no final run on this structure.", "The gap depends on the magnetic order: on the k-points of the final runs in r²SCAN+U, an order with opposed spins at +1.0 meV per Mn has a gap about 0.5 eV wider than the given order's."]}, "run_times": {"this_property": ["r²SCAN+U single point with band energies, 6 runs (20 atoms, 168 k-points, spin-polarised): from 23 s (bands at 1 k-point) to 59 s (bands at 320 k-points) on 16 vCPUs (AMD EPYC), summing to 4.7 min.", "BoltzTraP2, band interpolation and Boltzmann transport (20 atoms, 4 bands, 650 irreducible k-points): 8 s on 4 vCPUs (Intel Xeon).", "Together these used 76 vCPU-minutes."]}}